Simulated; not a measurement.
{"formula": "AgGeBO4", "space_group": "I-4", "property": "second-order optical susceptibility", "method": {"name": "r²SCAN perturbation theory to third order, for the electrons at low frequency with the ions held", "program": "The DFT code, with our own scripts for the figures over directions", "known_error": "In our tests on 17 crystals with gaps over 1.5 eV in r²SCAN, a main entry was typically 15% from the one measured with infrared light and at worst 3 times it, in NaNO₂, and small entries were far rougher."}, "notes": ["The response has local fields but no excitons, and keeps r²SCAN's own gap, which is about 2.3 eV on its k-mesh, though a mesh can miss the band edges.", "d is half of χ⁽²⁾, in Voigt's notation with x, y and z along a, b and c. Symmetry, and Kleinman's at low frequency, gives the entries that aren't listed, and all change sign in the inverted crystal.", "A powder's d is Kurtz and Perry's root mean square over orientations, which ignores phase matching. The largest d is a size, without its sign.", "Miller's ratio is the powder's d over the cube of the mean linear susceptibility.", "The remaining notes are on the crystal's structure and ground state.", "r²SCAN puts Cu's and Ag's filled d levels too high, so such a compound's gap is typically 0.8 to 1.5 eV too narrow, and can close."], "values": {"powder_d_pm_per_V": 2.08, "largest_d_with_pump_and_harmonic_polarised_alike_pm_per_V": 2.84, "light_polarised_for_that_d": "at θ = 55° from z and φ = −10° from x", "d_pm_per_V": {"d31": 2.31, "d14": -0.85}, "refractive_indices_for_light_polarised": {"across c": 1.836, "along c": 1.804}, "miller_ratio_pm_per_V": 0.164}, "structure": {"cell": {"a": 4.872, "c": 7.034}, "sites": [["Ag", "2a", 0, 0, 0], ["Ge", "2b", 0, 0, 0.5], ["B", "2c", 0, 0.5, 0.25], ["O", "8g", 0.1214, 0.2767, 0.3646]], "relaxed_in": "r²SCAN", "starting_structure": "a calculated one from the Open Quantum Materials Database"}, "ground_state": {"method": "r²SCAN", "program": "dft", "energy_above_hull_meV_per_atom": 47, "magnetic_order": "none"}, "run_times": {"this_property": ["r²SCAN DFPT Raman tensors and χ⁽²⁾ with their ground state (7 atoms, 5×5×5 k-mesh, further k-points of its own for the field's response): 27 s on 16 vCPUs (AMD EPYC)."]}}